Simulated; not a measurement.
{"formula": "SrNiPdSb2", "space_group": "P4/nmm", "property": "plasma frequency and Fermi velocity", "method": {"name": "r²SCAN", "program": "The DFT code and BoltzTraP2 26.3.1", "known_error": "In our tests on 28 metals, its plasma frequencies missed the measured ones by 13% in the median and were mostly too high, most of all in the magnets Fe and FeSn, at 1.7 and 2.6 times the measured."}, "notes": ["BoltzTraP2 interpolated the bands from 1470 irreducible k-points. The sums over the Fermi surface are at 300 K, without spin–orbit coupling. The plasma frequency is Drude's, unscreened. All electrons are taken to have one mean free path λ, which isn't calculated. Correlations that make electrons heavier are left out."], "structure": {"origin_choice": 2, "cell": {"a": 4.549, "c": 10.745}, "sites": [["Sr", "2c", 0.25, 0.25, 0.2358], ["Ni", "2a", 0.75, 0.25, 0], ["Pd", "2c", 0.25, 0.25, 0.6387], ["Sb", "2b", 0.75, 0.25, 0.5], ["Sb", "2c", 0.25, 0.25, 0.8882]], "relaxed_in": "r²SCAN", "starting_structure": "a calculated one from the Open Quantum Materials Database"}, "values": {"plasma_frequency_eV": 3.76, "rms_fermi_velocity_1e5_m_per_s": 4.76, "resistivity_times_mean_free_path_1e-16_ohm_m2": 18.0, "lowest_plasma_frequency_eV": 1.94, "highest_plasma_frequency_eV": 4.4, "resistivity_times_mean_free_path_along_best_axis_1e-16_ohm_m2": 13.5, "resistivity_times_mean_free_path_along_worst_axis_1e-16_ohm_m2": 52.9}, "ground_state": {"method": "r²SCAN", "program": "dft", "energy_above_hull_meV_per_atom": 31, "magnetic_order": "none"}, "notes_on_the_results": {"notes": ["The plasma frequency is 4.40 eV in the ab plane and 1.94 along c, with a root mean square of 3.76. On their own k-mesh, these sums have 0.53 states per eV and atom at the Fermi level.", "The resistivity times λ is 13.5 × 10⁻¹⁶ Ω m² in the ab plane and 52.9 along c, with a harmonic mean of 18.0."]}, "run_times": {"this_property": ["r²SCAN single point with band energies (10 atoms, 196 k-points, bands at 40 k-points): 21 s on 4 vCPUs (AMD EPYC).", "r²SCAN single point with band energies, 9 runs (10 atoms, 196 k-points): from 7 s (bands at 105 k-points) to 33 s (bands at 320 k-points) on 16 vCPUs (AMD EPYC), summing to 3.2 min.", "BoltzTraP2, band interpolation and Boltzmann transport, 5 runs (10 atoms): from 3 s (5 bands, 40 irreducible k-points) to 17 s (6 bands, 1,470 irreducible k-points) on 4 vCPUs (AMD EPYC), summing to 35 s.", "Together these used 56 vCPU-minutes."]}}